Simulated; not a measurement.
{"formula": "Tl3AgPu2O9", "space_group": "P-3m1", "property": "orbital make-up of the electronic states", "method": {"name": "r²SCAN+U (U = 1 eV on Pu), with Löwdin's projections of the states", "program": "dft", "known_error": "We haven't tested it with a U on an f shell, and without a U another choice of orbitals often changes a share by 10 to 60% of itself, and typically moves a centre by 0.1 eV, or by 0.3 for an early metal's d and 0.7 for a metal's p."}, "notes": ["The DFT code projects the states on free atoms' orbitals, made orthogonal by Löwdin's method, and our own script averages over energy, so counts and shares are approximate.", "A shell's centre is the mean energy of the middle 80% of its filled states, over all its element's atoms, and its marks are the means around their 10% and 90% points. Its count includes its share of the bonds, so a formally empty shell has one too.", "What a shell has below the lowest energy that is counted, as in the 2s bands of N, O and F, is left out, so its count can be short.", "Energies are from the valence-band top, and states are counted down to −12 eV, or −17 for Tl 6s. A shell may have gaps between its marks, so its centre is a mean and needn't be a level. Weight in a distant band can pull a mark far out, and the centre too.", "The U lowers the filled states of the shell that it acts on and raises the empty ones, so these figures depend on its size.", "In reality the 5f states of Pu are much changed by spin–orbit coupling and by correlation, which are left out, so their figures are only a rough guide.", "The shares of the highest filled and the lowest empty state are means over any states that are degenerate with them. Those within 0.3 eV can differ, since a flatter band nearby can outweigh that state.", "The rest of the states lies in shells that aren't named, such as most elements' outer s, or in no orbital, as between the atoms. Most metals' empty p shells aren't projected on, so their neighbours' counts and shares take in part of that weight.", "The d shell of Pu is wide enough to take in part of the neighbours' states, so its weight in the filled states can be too high.", "These states are calculated without spin–orbit coupling, which would split Tl 6p.", "The remaining notes are on the crystal's structure and ground state.", "With spin–orbit coupling a gap in r²SCAN+U is usually too narrow, so it needn't be nearer the real one than the gap without.", "r²SCAN+U can choose the wrong magnetic order, or give one to a crystal that really has none."], "caution": "The crystal's structure or ground state is in some doubt; see the notes after the results.", "structure": {"cell": {"a": 6.048, "c": 7.511}, "sites": [["Tl", "1a", 0, 0, 0], ["Tl", "2d", "1/3", "2/3", 0.3559], ["Ag", "1b", 0, 0, 0.5], ["Pu", "2d", "1/3", "2/3", 0.8408], ["O", "3e", 0.5, 0, 0], ["O", "6i", 0.1822, 0.8178, 0.6923]], "relaxed_in": "r²SCAN+U (U = 1 eV on Pu)", "starting_structure": "a calculated one from the Alexandria database"}, "values": {"filled_shells": {"Tl 6s": {"electrons_per_atom": 1.8, "centre_eV": -2.58, "lower_mark_eV": -5.2, "upper_mark_eV": -0.5}, "Tl 6p": {"electrons_per_atom": 0.4, "centre_eV": -3.17, "lower_mark_eV": -4.8, "upper_mark_eV": -1.1}, "Ag 4d": {"electrons_per_atom": 9.7, "centre_eV": -1.78, "lower_mark_eV": -3.6, "upper_mark_eV": -0.3}, "Pu 6d": {"electrons_per_atom": 1.7, "centre_eV": -4.2, "lower_mark_eV": -5.3, "upper_mark_eV": -2.6}, "Pu 5f": {"electrons_per_atom": 4.7, "centre_eV": -2.38, "lower_mark_eV": -3.8, "upper_mark_eV": -0.9}, "O 2p": {"electrons_per_atom": 4.5, "centre_eV": -2.58, "lower_mark_eV": -4.6, "upper_mark_eV": -0.7}}, "shares_within_0.3_eV_of_the_valence_band_top_percent": {"O 2p": 42, "Ag 4d": 32, "Pu 5f": 14, "Tl 6s": 5, "Tl 6p": 1, "Pu 6d": 1, "the rest": 6}, "shares_within_0.3_eV_of_the_conduction_band_bottom_percent": {"Pu 5f": 77, "O 2p": 18, "Pu 6d": 2, "Tl 6p": 1, "the rest": 2}, "shares_of_the_highest_filled_state_percent": {"O 2p": 48, "Ag 4d": 22, "Tl 6s": 12, "Pu 5f": 8, "Tl 6p": 1, "Pu 6d": 1, "the rest": 7}, "shares_of_the_lowest_empty_state_percent": {"Pu 5f": 84, "O 2p": 11, "Pu 6d": 4, "the rest": 2}}, "ground_state": {"method": "r²SCAN+U", "program": "dft", "energy_above_hull_meV_per_atom": 286, "magnetic_order": "antiferromagnetic"}, "notes_on_the_results": {"notes": ["The remaining notes are on the crystal's structure and ground state.", "The ground state's moments on plutonium are the spins alone, without the orbital moments that spin–orbit coupling brings. The real moments on plutonium, and their order, may be quite different, or they may vanish.", "The electrons with a U may settle in several states, and this is the lowest that a search found in this cell."]}, "run_times": {"this_property": ["r²SCAN+U single point with density of states (15 atoms, 100 k-points, 968-point k-mesh for the density of states, spin-polarised): 40 s on 16 vCPUs (AMD EPYC)."]}}